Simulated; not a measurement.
{"formula": "ZrPTe", "space_group": "P4/nmm", "property": "optical response and colour of a metal", "method": {"name": "r²SCAN+rVV10", "program": "dft", "known_error": "In our tests on 21 metals, its reflectance near 633 nm missed the measured one by 4 percentage points in the median, but by 19 to 28 in copper, TiN and AuAl₂, and in an earlier test by 38 in VN."}, "notes": ["The spectrum is that of independent particles, without local fields or spin–orbit coupling. The free electrons' damping isn't calculated, but taken as 0.1 eV. The transitions between bands are smeared by 0.1 eV, and their lifetimes, which would smooth peaks and dips, are left out.", "A reflectance is a flat surface's at normal incidence, and the colour is that of its mirror reflection in daylight. They and ε are means over polarisations. The film is free-standing and has that mean ε, and the sunlight is AM1.5G. The sphere is far smaller than the wavelength, and a value for a range is a mean over photon energy. The dip is the lowest clear local minimum from 390 to 750 nm, and its place is only rough.", "Local fields would change ε most for light polarised perpendicular to its layers.", "The lowest plasmon is taken as the first energy at which ε₁ rises through zero with an ε₂ under 2, or under 5 if that zero is sharp. The strongest peak of energy loss can lie far higher. Over 8 eV ε₁ often grazes zero, so the plasmon can be many eV wide, and another zero could have counted. Its energy hasn't been tested against measurement."], "values": {"unscreened_plasma_energy_of_free_electrons_eV": 4.22, "least_unscreened_plasma_energy_over_polarisations_eV": 1.09, "polarisation_of_plasmon_and_onset": "across c", "lowest_plasmon_eV": 18.15, "interband_onset_eV": null, "reflectance_percent": {"450 nm": 44, "550 nm": 38, "633 nm": 35, "650 nm": 34}, "permittivity_at_633_nm": {"ε1": 10, "ε2": 7.8}, "dip_in_reflectance": {"wavelength_nm": 660, "reflectance_percent": 34}, "interband_ε2": {"0.5 eV": 13, "0.75 eV": 7.5, "1 eV": 7.1, "1.25 eV": 8.7, "1.5 eV": 7.9, "2 eV": 7.8, "3 eV": 17, "5 eV": 12}, "colour_CIELAB": {"L*": 68, "a*": 0, "b*": -7, "C*": 7}, "sunlight_absorbed_by_an_opaque_piece_percent": 56, "daylight_through_a_10_nm_film_percent": 38, "width_of_hyperbolic_range_eV": 0.68, "absorption_of_a_small_sphere_in_water_um2_per_um3": {"400 to 700 nm": 8.6, "700 to 1350 nm": 8.1}, "mean_interband_ε2_from_800_to_2500_nm": 8.5}, "structure": {"origin_choice": 2, "cell": {"a": 3.712, "c": 9.931}, "sites": [["Zr", "2c", 0.25, 0.25, 0.1943], ["P", "2a", 0.75, 0.25, 0], ["Te", "2c", 0.25, 0.25, 0.661]], "relaxed_in": "r²SCAN+rVV10", "starting_structure": "a calculated one from the Alexandria database"}, "ground_state": {"method": "r²SCAN+rVV10", "program": "dft", "energy_above_hull_meV_per_atom": 9, "magnetic_order": "none"}, "notes_on_the_results": {"notes": ["The free electrons' plasma energy is 4.22 eV (5.1 across c and 1.1 along c). The plasmon is given for light polarised across c, where the crystal conducts best. That polarisation's ε₁ first rises through zero at 1.36 eV, but with an ε₂ of 11 that is too damped to count as a plasmon. The lowest zero that is sharp, or has little loss, is the plasmon at 18.15 eV.", "Up to 8 eV, the mean ε₂ of the transitions between bands has local peaks of 13 at 0.5 eV, 18 at 3.1 eV and 15 at 4.7 eV. For light polarised across c, the ε₂ of the transitions between bands is already over 1 at 0.3 eV, the lowest energy that is looked at, so no onset is given. A clear window, in which it stays under 1 just above the plasmon, is looked for only where the plasmon lies under 5 eV.", "At 633 nm, depending on the polarisation, it reflects 33% across c and 39% along c, a contrast of 6 points.", "Between 0.5 and 5 eV, a small sphere of it in water absorbs with its most prominent peak at 1.58 eV, where its cross-section for each volume is 9.2 μm² per μm³ and ε is 2.5 + 9.6i for the polarisation that absorbs most. By 5 eV that cross-section has risen further, to 44. The sphere's plasmon needs ε₁ near −3.5 and a small ε₂.", "From 0.3 eV, the lowest energy that is looked at, to 0.98 eV the crystal is hyperbolic: ε₁ is negative for one polarisation and positive for another, and in both larger in size than ε₂. The loss matters least at 0.39 eV, where ε is −131 + 54i across c and 12 + 4.5i along c. Its upper end is set by the negative ε₁, and just beyond it ε is −10 + 10i across c."]}, "run_times": {"this_property": ["r²SCAN+rVV10 single point with independent-particle optics (6 atoms, 432 k-points, 83 bands, k·p interpolation between the k-points): 46 s on 4 vCPUs (Intel Xeon)."]}}